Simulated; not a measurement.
{"formula": "PrRu4P12", "space_group": "Im-3", "property": "the elastic constants, and the bulk, shear and Young's moduli, in HSE06", "method": {"name": "small strains in HSE06, starting from the crystal as relaxed in HSE06", "program": "dft", "run_in": "HSE06", "as_run": ["The DFT code strained the relaxed crystal in HSE06. Its stresses are corrected for a coarse k-mesh by runs of r²SCAN. r²SCAN has next to no gap there, so a second coarse mesh checks that correction."], "in_general": "The crystal is relaxed in HSE06, with D3 dispersion if its ground state is in HSE06+D3 or has layers, chains or molecules, and strained slightly along each independent direction, in its magnetic order. Each cell's atoms are relaxed on a coarse k-mesh, and r²SCAN's change of stress on a fine one corrects for that, except in magnetic, correlated or nearly gapless insulators. The moduli are Hill's means at 0 K. The DFT code relaxes the crystal and each strained cell's atoms, and gives the stresses. Our own scripts combine them and fit the constants.", "caveats": ["Those differ slightly, which adds to the error of any difference between the runs, and can by itself fail a check.", "Our PAW files hold the 4f electrons of Pr in the core, as those of a trivalent ion, so its 4f moments and levels are left out unless a method treats that shell by name."]}, "values": {"bulk_modulus_in_HSE06_in_GPa": 186, "shear_modulus_in_HSE06_in_GPa": 115, "Young's_modulus_in_HSE06_in_GPa": 286}, "structure": {"cell": {"a": 8.028}, "sites": [["Pr", "2a", 0, 0, 0], ["Ru", "8c", 0.25, 0.25, 0.25], ["P", "24g", 0, 0.1436, 0.3588]], "relaxed_in": "HSE06", "starting_structure": "a calculated one from the Materials Project"}, "notes_on_the_results": {"notes": ["The DFT code strained the relaxed crystal in HSE06. Its stresses are corrected for a coarse k-mesh by runs of r²SCAN. r²SCAN has next to no gap there, so a second coarse mesh checks that correction.", "Elastic constants in GPa (atoms relaxed under strains of about 2%): C₁₁ = 334, C₁₂ = 112, C₄₄ = 118.", "A polycrystal, by Hill's mean: bulk modulus 186 GPa, shear modulus 115 GPa, Young's modulus 286 GPa, Poisson's ratio 0.24.", "With 125 k-points on the coarse mesh in place of 64, the bulk and shear moduli are 186 and 115 GPa, and single strains' stiffnesses move by up to 1%.", "Held at HSE06's lattice and not its own, and with its atoms relaxed, r²SCAN gives a bulk modulus of 190 GPa and a shear modulus of 114 GPa."], "on_the_method": {"caveats": ["With 125 k-points on the coarse mesh in place of 64, the bulk and shear moduli are 186 and 115 GPa, and single strains' stiffnesses move by up to 1%."]}}, "run_times": {"this_calculation": ["r²SCAN relaxation in a fixed cell for the elastic constants, 3 runs (17 atoms, 9×9×9 k-mesh): from 14 s (3 steps) to 2.7 min (5 steps) on 16 vCPUs, summing to 5.2 min.", "HSE06 relaxation in a fixed cell for the elastic constants, 2 runs (17 atoms, 4×4×4 k-mesh, 4 steps): 4.1 to 4.5 min each on 16 vCPUs (AMD EPYC).", "r²SCAN single point for the elastic constants, 4 runs (17 atoms): from 15 s (4×4×4 k-mesh) to 23 s (5×5×5 k-mesh) on 4 vCPUs (Intel Xeon), summing to 78 s.", "r²SCAN single point for the elastic constants, 2 runs (17 atoms, 9×9×9 k-mesh): 18 to 19 s each on 16 vCPUs (AMD EPYC).", "HSE06 single point for the elastic constants, 2 runs (17 atoms, 5×5×5 k-mesh): 2.8 to 3.7 min each on 32 vCPUs.", "Together these used 7.4 vCPU-hours."]}}